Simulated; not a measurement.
{"formula": "AgCu2SbSe4", "space_group": "I-42m", "property": "electric field gradients and quadrupole couplings", "method": {"name": "r²SCAN", "program": "dft", "known_error": "In our tests on 74 crystals, 83 quadrupole couplings of various elements lay typically 10% from the measured ones, and within 25% four times in five, though small ones can be far off."}, "notes": ["The gradients are for atoms at rest. Vzz is the tensor's principal value of largest size. A coupling is the size of eQVzz/h, for the isotope's tabulated quadrupole moment Q (Stone, IAEA, INDC(NDS)-0833, 2021).", "Spin–orbit coupling is left out, which can move the gradients at and beside Sb. In our tests it moved some heavy elements' by next to nothing, and Bi's in Bi₂Se₃ by over half.", "The remaining notes are on the crystal's structure and ground state.", "r²SCAN puts Cu's and Ag's filled d levels too high, so such a compound's gap is typically 0.6 to 1.1 eV too narrow, and can close."], "caution": "Some of these results are doubtful; see the notes after them.", "structure": {"cell": {"a": 5.849, "c": 11.297}, "sites": [["Ag", "2a", 0, 0, 0], ["Cu", "4d", 0, 0.5, 0.25], ["Sb", "2b", 0, 0, 0.5], ["Se", "8i", 0.245, 0.245, 0.3594]], "relaxed_in": "r²SCAN", "starting_structure": "a calculated one from the Alexandria database"}, "values": {"sites": {"Ag": {"Vzz_1e21_V_per_m2": 2.21, "asymmetry": 0.0}, "Cu": {"Vzz_1e21_V_per_m2": -0.81, "asymmetry": 0.0, "Vzz_axis": "along c", "isotope": "63Cu", "quadrupole_coupling_size_MHz": 4.3, "highest_NQR_line_MHz": 2.15}, "Sb": {"Vzz_1e21_V_per_m2": 0.16, "asymmetry": 0.0, "isotope": "121Sb", "quadrupole_coupling_size_MHz": 2.16, "highest_NQR_line_MHz": 0.649}, "Se": {"Vzz_1e21_V_per_m2": 36.8, "asymmetry": 0.07}}}, "ground_state": {"method": "r²SCAN", "program": "dft", "energy_above_hull_meV_per_atom": 15, "magnetic_order": "none"}, "notes_on_the_results": {"notes": ["By Löwdin's projections, Cu's d orbitals hold 9.78 electrons, and dxy + dx²−y² − (dxz + dyz)/2 − dz² is −0.05, with z along the axis of Vzz. These counts move charge from anions to cations, so they compare only between sites with like neighbours, and to about 0.03 electron. A positive imbalance makes Vzz more positive, but uneven p orbitals, which aren't counted, often outweigh it.", "At Ag, Sb and Se, a coarser mesh of k-points may change the gradient by up to a quarter, or by 0.04 × 10²¹ V/m² where it is small."]}, "run_times": {"this_property": ["r²SCAN single point with electric field gradients (8 atoms, 2,025 k-points): 24 s on 16 vCPUs (AMD EPYC).", "r²SCAN single point with electric field gradients (8 atoms, 972 k-points): 26 s on 4 vCPUs (AMD EPYC).", "r²SCAN single point (8 atoms, 432 k-points): 23 s on 4 vCPUs (AMD EPYC).", "Together these used 9.7 vCPU-minutes."]}}